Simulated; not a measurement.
{"formula": "Sc4RuSb", "space_group": "P2_1/m", "property": "Mössbauer parameters", "of": {"nucleus": "121Sb"}, "method": {"name": "r²SCAN", "program": "dft", "known_error": "In our tests its isomer shifts missed 16 measured ones by 0.5 mm/s on average, and its quadrupole couplings missed 83 measured ones of various elements, three of them Sb's, by 10% in the median."}, "notes": ["The parameters are for atoms at rest. Velocities are for the γ ray of 37.13 keV. The coupling is eQVzz, for the ground level's tabulated quadrupole moment Q of −543 mb (Stone, IAEA, INDC(NDS)-0833, 2021).", "The hyperfine field rests on the calculated magnetic order, leaves out its orbital and dipolar parts, and isn't given as a value. At Sb in Pd₂MnSb it was 15% too large (Phys. Rev. C 13, OSTI 7362589).", "The isomer shift is against InSb, from the density at the nucleus by a straight line that is fitted to the measured shifts of 16 sites. In our tests that line put InSb itself at +0.47 mm/s, and not at zero. How well it ranks similar crystals hasn't been tested.", "Spin–orbit coupling is left out, which can move the gradients at and beside Sb. In our tests it moved some heavy elements' by next to nothing, and Bi's in Bi₂Se₃ by over half.", "The gradients are those of the magnetic state, whose order, uneven filling of the orbitals or slight distortion can give a site a gradient or an asymmetry that the structure's symmetry forbids.", "The remaining notes are on the crystal's structure and ground state.", "r²SCAN can give a metal moments that are too large, or that the real one lacks, and can choose the wrong order."], "values": {"sites": {"Sb": {"isomer_shift_mm_per_s": 1.75, "quadrupole_coupling_mm_per_s": -5.61, "Vzz_1e21_V_per_m2": 12.8, "asymmetry": 0.42, "Vzz_axis": "along a", "contact_hyperfine_field_T": null}}}, "structure": {"cell": {"a": 5.248, "b": 6.109, "c": 8.055, "beta": 99.63}, "sites": [["Sc", "2e", 0.1373, 0.25, 0.0571], ["Sc", "2e", 0.7815, 0.25, 0.6561], ["Sc", "4f", 0.3193, 0.509, 0.752], ["Ru", "2e", 0.6282, 0.25, 0.9621], ["Sb", "2e", 0.2258, 0.25, 0.4261]], "relaxed_in": "r²SCAN", "starting_structure": "a calculated one from the Alexandria database"}, "ground_state": {"method": "r²SCAN", "program": "dft", "energy_above_hull_meV_per_atom": 68, "magnetic_order": "antiferromagnetic"}, "notes_on_the_results": {"notes": ["At Sb the calculation gives a contact hyperfine field of size 3.1 T.", "By Löwdin's projections, Sb's valence shell holds 1.58 s and 4.11 p electrons, of which the p orbital along the axis of Vzz holds 1.33 electrons, and the two across it 1.39 each on average. These counts move charge from anions to cations, so they compare only between sites with like neighbours, and to about 0.03 electron. In our tests an imbalance of under 0.2 electron followed the gradient poorly. In a few test crystals an s electron was worth about −19 mm/s of shift, and a p electron +1."]}, "run_times": {"this_property": ["r²SCAN single point with electric field gradients, 2 runs (24 atoms, spin-polarised): 2.1 min (168 k-points) and 3.0 min (384 k-points) on 16 vCPUs (AMD EPYC).", "r²SCAN single point (24 atoms, 180 k-points, spin-polarised): 2.7 min on 16 vCPUs (AMD EPYC).", "Together these used 2.1 vCPU-hours."]}}